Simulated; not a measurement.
{"formula": "Zr5Ga2Se2", "space_group": "Cmce", "property": "electric field gradients and quadrupole couplings", "method": {"name": "r²SCAN", "program": "dft", "known_error": "In our tests on 74 crystals, 83 quadrupole couplings of various elements lay typically 10% from the measured ones, and within 25% four times in five, though small ones can be far off."}, "notes": ["The gradients are for atoms at rest. Vzz is the tensor's principal value of largest size. A coupling is the size of eQVzz/h, for the isotope's tabulated quadrupole moment Q (Stone, IAEA, INDC(NDS)-0833, 2021). A site's number counts its element's sites in the structure's order."], "caution": "Some of these results are doubtful; see the notes after them.", "values": {"sites": {"Zr1": {"Vzz_1e21_V_per_m2": 12.0, "asymmetry": 0.11, "isotope": "91Zr", "quadrupole_coupling_size_MHz": 51.1, "highest_NQR_line_MHz": 15.3}, "Zr2": {"Vzz_1e21_V_per_m2": -3.67, "asymmetry": 0.95, "isotope": "91Zr", "quadrupole_coupling_size_MHz": 15.6, "highest_NQR_line_MHz": 4.16}, "Ga": {"Vzz_1e21_V_per_m2": 3.34, "asymmetry": 0.14, "Vzz_axis": "towards a neighbouring Ga", "isotope": "69Ga", "quadrupole_coupling_size_MHz": 13.8, "highest_NQR_line_MHz": 6.92}, "Se": {"Vzz_1e21_V_per_m2": 1.86, "asymmetry": 0.71}}}, "structure": {"cell": {"a": 13.705, "b": 7.226, "c": 7.148}, "sites": [["Zr", "4a", 0, 0, 0], ["Zr", "16g", 0.1355, 0.1675, 0.3338], ["Ga", "8f", 0, 0.1277, 0.6273], ["Se", "8d", 0.2015, 0, 0]], "relaxed_in": "r²SCAN", "starting_structure": "a guess, made by putting other elements into another crystal's structure, and relaxing or resizing it with learned potentials"}, "ground_state": {"method": "r²SCAN", "program": "dft", "energy_above_hull_meV_per_atom": 7, "magnetic_order": "none"}, "notes_on_the_results": {"notes": ["Among the atoms of Ga, Vzz lies along 2 different directions.", "By Löwdin's projections, Ga's p orbital along the axis of Vzz holds 0.80 electrons, and the two across it 0.93 each on average. These counts move charge from anions to cations, so they compare only between sites with like neighbours, and to about 0.03 electron. In our tests an imbalance of under 0.2 electron followed the gradient poorly.", "At Zr1, Zr2 and Se, a coarser mesh of k-points may change the gradient by up to a quarter, or by 0.04 × 10²¹ V/m² where it is small.", "Where the asymmetry is near 1, Vzz's sign and axis say little."]}, "run_times": {"this_property": ["r²SCAN single point with electric field gradients, 2 runs (18 atoms): 19 s (256 k-points) and 37 s (640 k-points) on 16 vCPUs (AMD EPYC).", "r²SCAN single point (18 atoms, 256 k-points): 25 s on 16 vCPUs (AMD EPYC).", "Together these used 22 vCPU-minutes."]}}